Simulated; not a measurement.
{"formula": "Ba5Ta4O15", "space_group": "P-3m1", "property": "point defect", "of": {"defect": "interstitial H"}, "method": {"name": "r²SCAN supercell at one k-point, searched from several starting structures in PBEsol, corrected for its size, and set against HSE06's band edges", "program": "VASP 6.6.1, with our DFT code for the band edges and the permittivity, and pydefect 0.10.1 for the correction", "known_error": "This sort of defect wasn't checked systematically, but donors' levels deeper than 0.1 eV were 0.4 eV from measured ones on average, and anion vacancies' 0.6 eV; formation energies were 0.5 eV off for Schottky and Frenkel pairs, nearly all in halides, and a like calculation of neutral oxygen vacancies was 0.8 eV off."}, "notes": ["Charges from +1 to −1 were calculated, in a supercell of 72 atoms whose images lie 10.0 Å apart. There, at one mean-value k-point, away from Γ, VASP relaxed eleven defect structures with PBEsol, and then, with r²SCAN, the best at each charge that the defect held. A relaxation stops, often at its first step in the second functional, once it is predicted to gain under 4 meV more in the first or 8 meV in the second, and that gain is counted. One that runs out of steps may have up to 50 meV left. The size correction (after Kumagai and Oba) uses a static permittivity of 19 to 49 by axis.", "Only its likeliest places were calculated, so a lower one may have been missed. Only the nearest neighbours are listed, so longer bonds may be left out. In such a compound of Ta, HSE06's gap may be too wide as well as too narrow, and the levels' depths err with it. The edges' error also passes into the formation energies of charged states, and of those with a shallow or localised carrier.", "The remaining notes are on the crystal's structure and ground state.", "In a wide-gap oxide of Ti, V, Nb, Ta, Mo or W, the gap in r²SCAN is typically 0 to 15% below the measured edge of absorption, by our tests.", "With spin–orbit coupling a gap in r²SCAN is usually too narrow, so it needn't be nearer the real one than the gap without."], "caution": "Some of these results are doubtful; see the notes after them.", "values": {"host_band_gap_eV": 4.53, "stable_charges": null, "transition_levels": [{"charges": "+1/0", "above_valence_band_eV": null, "below_conduction_band_eV": null}, {"charges": "0/-1", "above_valence_band_eV": null, "below_conduction_band_eV": null}], "formation_energy_with_fermi_level_at_valence_band_top_eV": {"+1": -2.31, "0": null, "-1": 6.07}, "formation_energy_with_fermi_level_in_mid_gap_eV": -0.05, "growth_for_these_energies": {"favours_the_defect": "most", "chemical_potentials_from_elements_at_0_K_eV": {"H": -0.71}, "in_equilibrium_with": ["H₂ gas at 1000 K and 1 bar"]}, "unpaired_electrons": {"+1": 0, "0": 1, "-1": 0}}, "structure": {"cell": {"a": 5.8, "c": 11.85}, "sites": [["Ba", "1a", 0, 0, 0], ["Ba", "2d", "1/3", "2/3", 0.2114], ["Ba", "2d", "1/3", "2/3", 0.5681], ["Ta", "2c", 0, 0, 0.3137], ["Ta", "2d", "1/3", "2/3", 0.8962], ["O", "3e", 0.5, 0, 0], ["O", "6i", 0.1633, 0.8367, 0.3859], ["O", "6i", 0.1689, 0.8311, 0.8093]], "relaxed_in": "r²SCAN", "starting_structure": "a measured one from the Crystallography Open Database"}, "ground_state": {"method": "r²SCAN", "program": "our DFT code", "energy_above_hull_meV_per_atom": 0, "magnetic_order": "none"}, "notes_on_the_results": {"notes": ["Aligned by the mean electrostatic potential, HSE06's valence-band top lies 0.70 eV below r²SCAN's, and its conduction-band bottom 0.24 eV above r²SCAN's, whose gap is 3.58 eV with the supercell's settings. These values leave out spin–orbit coupling, which narrows the ground state's gap by 0.11 eV. Unless it is said below, a deep level stays put while those edges move, so its depth changes by that edge's shift.", "The charges' crossing (+1/−1) lies 4.19 eV above the valence-band top.", "At a charge of +1, it has 1 O at 0.99 Å. At a charge of −1, it has 1 Ta at 1.67 Å and 1 Ba at 2.25 Å. At a charge of 0 the defect has the localised electron. 44% of its orbital is on one Ta, with 24% in all on three more Ta nearby. The first Ta's 6 bonds to O, of 1.94 to 2.07 Å, lengthen by between 0.01 and 0.06 Å.", "The following capture's numbers are only for information, and aren't settled, since the energy of one of its two charges isn't. At a charge of 0 the defect can capture a hole from the valence-band top, which frees 4.17 eV. The atoms then move, by 1.2 amu^½ Å in mass-weighted distance, and give 0.52 eV to phonons, so the emission peaks at 3.64 eV. Of that relaxation, 0.28 eV is the correction for the cell's size, mostly for the ions' polarisation beyond it. The motion and its forces are only those within the cell. By the forces that set off that motion, the phonons' mean energy is 83 meV, and so the Huang–Rhys factor is 6.3. That makes the band 0.49 eV wide at half its height in the cold, and 0.51 eV at 300 K. The two states' parabolas cross 6.4 eV up, which is the classical barrier to capture without light. Any error in HSE06's gap passes into these energies.", "At a charge of 0 the electron is loosely trapped. In our tests such ones came out up to 1.1 eV deeper than in HSE06, so that charge's energy and levels aren't settled.", "These numbers aren't settled, and are only for information. The charges that came out stable are +1, 0 and −1. With the Fermi level at the valence-band top, the formation energy came out at 1.86 eV at a charge of 0. A localised carrier's energy is from an orbital of the distorted cell without it, and moves with its band edge from r²SCAN to HSE06. Counted from the valence-band top, the runs put the level (+1/0) at 4.17 eV and the level (0/−1) at 4.22 eV.", "H₂ is taken as no richer than at 1000 K and 1 bar, and all else is at 0 K. Steam and hydrogen's other gaseous compounds are counted only as solids at 0 K, so in a crystal that hydrogen reduces easily the true formation energy is higher. With the Fermi level less than 2.31 eV above the valence-band top its energy is below zero, so it would form until it had pushed the Fermi level back."]}, "run_times": {"this_property": ["Our DFT code, HSE06 single point with band energies (24 atoms, 36 k-points, bands at 1 k-point): 71 s on 16 vCPUs (AMD EPYC).", "Our DFT code, r²SCAN single point with band energies (24 atoms, 75 k-points, bands at 4 k-points): 15 s on 4 vCPUs (AMD EPYC).", "Our DFT code, r²SCAN DFPT Γ-point phonons, permittivity and Born charges with their ground state (24 atoms, 36 k-points, further k-points of its own for the field's response): 56 s on 16 vCPUs (AMD EPYC).", "pydefect, finite-size charge corrections, 15 runs: 2 to 4 s each on 4 vCPUs, summing to 34 s.", "Its runs, timed or not, include those on the perfect crystal, and any on an element, but not those behind its hull of competing phases."]}}